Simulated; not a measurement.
{"formula": "YZn11Al", "space_group": "C2/m", "property": "relaxed structure and formation energy", "method": {"name": "r²SCAN", "program": "dft", "known_error": "On alloys and other crystals with few anions or none in our tests, it missed measured formation enthalpies by 0.05 eV per atom and volumes by 1.5% on average. Its competing phases and elements may have used any of our builds. Put on one zero, their energies agreed within 0.13 meV per atom in nine of ten, but about one magnetic run in fifty ended in another state."}, "notes": ["A learned potential took the relaxation's first steps, and DFT finished it. No distortion of lower symmetry was looked for, except any that an order of spins or orbitals brings, so the crystal may be unstable against one.", "The hull is built from a list of measured and predicted phases of these elements, in the same method. Most of those were relaxed by a learned potential and then loosely by DFT, which in a few left the potential's cell as it was.", "In our tests the cohesive energies of 22 transition metals missed by 0.4 eV per atom on average, and a compound carries its elements' errors in proportion.", "The states at the Fermi level are averaged over about 0.1 eV.", "A label such as Zn1 counts that element's sites, in the structure's order.", "The formation energy is relative to hcp Y (ferromagnetic in r²SCAN, unlike the real metal; the moments lower that metal by about 40 meV per Y atom), hcp Zn and fcc Al.", "Our list of phases has no other structure of this formula, so none was compared."], "structure": {"cell": {"a": 5.217, "b": 12.337, "c": 6.69, "beta": 112.66}, "sites": [["Y", "2a", 0, 0, 0], ["Zn", "2d", 0, 0.5, 0.5], ["Zn", "4e", 0.25, 0.25, 0], ["Zn", "8j", 0.1058, 0.3899, 0.2169], ["Zn", "8j", 0.178, 0.178, 0.3537], ["Al", "2c", 0, 0, 0.5]], "relaxed_in": "r²SCAN", "before_relaxation": {"source": "a calculated one from the Alexandria database", "space_group": "C2/m", "cell": {"a": 5.26, "b": 12.547, "c": 6.796, "beta": 112.65}, "sites": [["Y", "2a", 0, 0, 0], ["Zn", "2d", 0, 0.5, 0.5], ["Zn", "4e", 0.25, 0.25, 0], ["Zn", "8j", 0.1043, 0.3906, 0.2157], ["Zn", "8j", 0.1773, 0.1777, 0.3535], ["Al", "2c", 0, 0, 0.5]]}}, "values": {"formation_energy_eV_per_atom": -0.205, "energy_above_hull_meV_per_atom": 9, "cohesive_energy_eV_per_atom": 2.04, "band_gap_eV": 0.0, "states_at_fermi_level_per_eV_per_atom": 0.21, "unenhanced_sommerfeld_coefficient_mJ_per_K2_per_mol_of_atoms": 0.51, "density_g_per_cm3": 6.98, "volume_Å3_per_atom": 15.28, "magnetic_order": "none", "dimensions_of_bonding": 3, "is_polar": false, "nearest_neighbours_Å": {"Zn–Zn": 2.53, "Zn–Al": 2.58, "Y–Zn": 3.1}, "neighbours": {"Y": "18 Zn at 3.10 to 3.36 Å and 2 Al at 3.35 Å", "Zn1": "8 Zn (4 at 2.56 and 4 at 2.71 Å), 2 Al at 2.61 Å and 2 Y at 3.36 Å [icosahedron]", "Zn2": "10 Zn at 2.54 to 2.70 Å and 2 Y at 3.35 Å [icosahedron]", "Zn3": "9 Zn at 2.54 to 2.89 Å, 1 Al at 2.58 Å and 2 Y at 3.23 and 3.24 Å [distorted icosahedron]", "Zn4": "12 Zn at 2.53 to 3.18 Å, 1 Al at 2.71 Å and 1 Y at 3.10 Å", "Al": "10 Zn (4 at 2.58, 2 at 2.61 and 4 at 2.71 Å) and 2 Y at 3.35 Å [icosahedron]"}, "lowest_mixture_of_other_formulas": [{"formula": "YZn11", "space_group": "I4_1/amd", "share_of_atoms": 0.923, "formation_energy_eV_per_atom": -0.232, "structure_is_by_analogy": true}, {"formula": "Al", "share_of_atoms": 0.077}], "energy_above_that_mixture_meV_per_atom": 9}, "notes_on_the_results": {"notes": ["The relaxed crystal is itself among the listed phases, one from Alexandria.", "No lower state came from starting with parallel spins."]}, "run_times": {"relaxation_and_ground_state": ["The learned potential PET-MAD, first guess at the structure, which DFT may not use (13 atoms): 12 s on 4 vCPUs (Intel Xeon).", "r²SCAN single point, 2 runs (13 atoms): 19 s (192 k-points, light settings) and 20 s (48 k-points, spin-polarised) on 4 vCPUs (AMD EPYC).", "r²SCAN single point, 3 runs (13 atoms): from 10 s (192 k-points, spin-polarised, light settings) to 12 s (450 k-points) on 16 vCPUs (AMD EPYC), summing to 33 s.", "r²SCAN relaxation, 2 runs (13 atoms, 4 steps): 12 s (240 k-points) and 20 s (450 k-points) on 16 vCPUs (AMD EPYC).", "r²SCAN single point with band energies (13 atoms, 240 k-points, bands at 338 k-points): 17 s on 16 vCPUs (AMD EPYC).", "Together these used 25 vCPU-minutes."]}}